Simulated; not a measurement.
{"formula": "YScCu4", "space_group": "F-43m", "property": "relaxed structure and formation energy", "method": {"name": "r²SCAN", "program": "dft", "known_error": "On alloys and other crystals with few anions or none in our tests, it missed measured formation enthalpies by 0.05 eV per atom and volumes by 1.5% on average. Its competing phases and elements may have used any of our builds. Put on one zero, their energies agreed within 0.13 meV per atom in nine of ten, but about one magnetic run in fifty ended in another state."}, "notes": ["A learned potential took the relaxation's first steps, and DFT finished it. No distortion of lower symmetry was looked for, except any that an order of spins or orbitals brings, so the crystal may be unstable against one.", "The hull is built from a list of measured and predicted phases of these elements, in the same method. Most of those were relaxed by a learned potential and then loosely by DFT, which in a few left the potential's cell as it was.", "In our tests the cohesive energies of 22 transition metals missed by 0.4 eV per atom on average, and a compound carries its elements' errors in proportion.", "The states at the Fermi level are averaged over about 0.1 eV.", "The formation energy is relative to hcp Y (ferromagnetic in r²SCAN, unlike the real metal; the moments lower that metal by about 40 meV per Y atom), hcp Sc (ferromagnetic in r²SCAN, unlike the real metal; the moments lower that metal by about 40 meV per Sc atom) and fcc Cu.", "Our list of phases has no other structure of this formula, so none was compared."], "structure": {"cell": {"a": 7.239}, "sites": [["Y", "4a", 0, 0, 0], ["Sc", "4c", 0.25, 0.25, 0.25], ["Cu", "16e", 0.6241, 0.6241, 0.6241]], "relaxed_in": "r²SCAN", "before_relaxation": {"source": "a calculated one from the Alexandria database", "space_group": "F-43m", "cell": {"a": 7.31}, "sites": [["Y", "4a", 0, 0, 0], ["Sc", "4c", 0.25, 0.25, 0.25], ["Cu", "16e", 0.6242, 0.6242, 0.6242]]}}, "values": {"formation_energy_eV_per_atom": -0.167, "energy_above_hull_meV_per_atom": 77, "cohesive_energy_eV_per_atom": 4.12, "band_gap_eV": 0.0, "states_at_fermi_level_per_eV_per_atom": 0.83, "unenhanced_sommerfeld_coefficient_mJ_per_K2_per_mol_of_atoms": 1.97, "density_g_per_cm3": 6.8, "volume_Å3_per_atom": 15.8, "magnetic_order": "none", "dimensions_of_bonding": 3, "is_polar": false, "nearest_neighbours_Å": {"Cu–Cu": 2.54, "Sc–Cu": 3.0, "Y–Cu": 3.0}, "neighbours": {"Y": "12 Cu at 3.00 Å and 4 Sc at 3.13 Å", "Sc": "12 Cu at 3.00 Å and 4 Y at 3.13 Å", "Cu": "6 Cu (3 at 2.54 and 3 at 2.58 Å), 3 Sc at 3.00 Å and 3 Y at 3.00 Å [icosahedron]"}, "lowest_mixture_of_other_formulas": [{"formula": "ScCu2", "space_group": "I4/mmm", "share_of_atoms": 0.5, "formation_energy_eV_per_atom": -0.245, "structure_is_from": "the Materials Project"}, {"formula": "YCu2", "space_group": "Imma", "share_of_atoms": 0.5, "formation_energy_eV_per_atom": -0.244, "structure_is_from": "the Materials Project"}], "energy_above_that_mixture_meV_per_atom": 77}, "notes_on_the_results": {"notes": ["No lower state came from starting with parallel or opposed spins."]}, "run_times": {"relaxation_and_ground_state": ["The learned potential PET-MAD, first guess at the structure, which DFT may not use (6 atoms): 19 s on 4 vCPUs (Intel Xeon).", "r²SCAN single point, 10 runs: from 3 s (6 atoms, 7×7×7 k-mesh, light settings) to 53 s (12 atoms, 216 k-points, spin-polarised, light settings) on 4 vCPUs, summing to 2.4 min.", "r²SCAN relaxation (6 atoms, 432 k-points, 4 steps): 6 s on 4 vCPUs (AMD EPYC).", "r²SCAN single point with band energies (6 atoms, 8×8×8 k-mesh, bands at 96 k-points): 8 s on 4 vCPUs (AMD EPYC).", "Together these used 12 vCPU-minutes."]}}